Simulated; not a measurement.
{"formula": "Li4IrO5", "space_group": "P-1", "property": "relaxed structure and formation energy", "method": {"name": "r²SCAN", "program": "dft", "known_error": "On oxides and halides in our tests, it missed measured formation enthalpies by 0.07 eV per atom and volumes by 1% on average. Its competing phases and elements may have used any of our builds. Put on one zero, their energies agreed within 0.13 meV per atom in nine of ten, but about one magnetic run in fifty ended in another state."}, "notes": ["A learned potential took the relaxation's first steps, and DFT finished it. No distortion of lower symmetry was looked for, except any that an order of spins or orbitals brings, so the crystal may be unstable against one.", "The values with spin–orbit coupling rest on a further run, with no atom moved and the spins started along c. All the others leave it out.", "The hull is built from a list of measured and predicted phases of these elements, in the same method. Most of those were relaxed by a learned potential and then loosely by DFT, which in a few left the potential's cell as it was.", "In our tests the cohesive energies of 22 transition metals missed by 0.4 eV per atom on average, and a compound carries its elements' errors in proportion.", "A label such as Li1 counts that element's sites, in the structure's order.", "The formation energy is relative to bcc Li, fcc Ir and O₂ molecules.", "Its gap is called direct or indirect in the zone of the magnetic cell, which is twice as large as the crystal's primitive cell and folds its bands.", "With spin–orbit coupling a gap in r²SCAN is usually too narrow, so it needn't be nearer the real one than the gap without.", "The magnetic orders were compared without spin–orbit coupling, which is strong on Ir, and can change which is lowest.", "r²SCAN can choose the wrong magnetic order, or give one to a crystal that really has none."], "caution": "Some of these results are doubtful; see the notes after them.", "structure": {"cell": {"a": 5.037, "b": 5.068, "c": 7.695, "alpha": 108.48, "beta": 101.61, "gamma": 101.19}, "sites": [["Li", "1a", 0, 0, 0], ["Li", "1f", 0.5, 0, 0.5], ["Li", "2i", 0.0752, 0.1965, 0.6926], ["Li", "2i", 0.1975, 0.3928, 0.3949], ["Li", "2i", 0.2798, 0.5993, 0.1015], ["Ir", "2i", 0.3928, 0.788, 0.7869], ["O", "2i", 0.0693, 0.6062, 0.8451], ["O", "2i", 0.1645, 0.8093, 0.5678], ["O", "2i", 0.2742, 0.011, 0.2515], ["O", "2i", 0.3689, 0.1759, 0.9573], ["O", "2i", 0.4478, 0.4281, 0.6634]], "relaxed_in": "r²SCAN", "before_relaxation": {"source": "a guess, made by putting other elements into another crystal's structure, and relaxing or resizing it with learned potentials", "space_group": "P-1", "cell": {"a": 5.022, "b": 5.045, "c": 7.704, "alpha": 108.14, "beta": 101.66, "gamma": 100.96}, "sites": [["Li", "1a", 0, 0, 0], ["Li", "1f", 0.5, 0, 0.5], ["Li", "2i", 0.0705, 0.1918, 0.6859], ["Li", "2i", 0.2009, 0.3973, 0.3992], ["Li", "2i", 0.2784, 0.598, 0.1054], ["Ir", "2i", 0.3934, 0.7889, 0.7891], ["O", "2i", 0.0675, 0.6067, 0.8454], ["O", "2i", 0.1634, 0.8052, 0.565], ["O", "2i", 0.2728, 0.0127, 0.251], ["O", "2i", 0.3714, 0.1731, 0.9575], ["O", "2i", 0.4462, 0.4234, 0.6614]]}}, "values": {"formation_energy_eV_per_atom": -1.69, "energy_above_hull_meV_per_atom": 0, "cohesive_energy_eV_per_atom": 4.45, "band_gap_eV": 0.91, "gap_is_direct": false, "least_direct_gap_eV": 0.95, "density_g_per_cm3": 5.68, "volume_Å3_per_atom": 8.77, "magnetic_order": "antiferromagnetic", "kind_of_order_is_decided_in_this_method": true, "net_moment_μB_per_formula_unit": 0.0, "formation_energy_with_spin_orbit_eV_per_atom": -1.698, "band_gap_with_spin_orbit_eV": 0.75, "dimensions_of_bonding": 3, "is_polar": false, "nearest_neighbours_Å": {"Ir–O": 1.87, "Li–O": 2.03}, "neighbours": {"Li1, Li2 and Li4": "6 O at 2.03 to 2.23 Å [LiO₆ octahedron, uneven bonds, angles 82 to 97°]", "Li3 and Li5": "6 O at 2.05 to 2.31 Å [LiO₆ octahedron, uneven bonds, angles 80 to 96°]", "Ir": "6 O at 1.87 to 2.03 Å [IrO₆ octahedron, angles 79 to 96°]", "O1, O2, O3 and O5": "1 Ir at 1.87 to 1.92 Å and 5 Li at 2.03 to 2.23 Å", "O4": "2 Ir at 2.02 and 2.03 Å and 4 Li at 2.04 to 2.31 Å"}, "shortest_distances_of_other_pairs_Å": {"Li–Li": 2.74, "Li–Ir": 2.84, "Ir–Ir": 3.12}, "lowest_mixture_of_other_formulas": [{"formula": "Li5IrO6", "space_group": "C2/m", "share_of_atoms": 0.6, "formation_energy_eV_per_atom": -1.667, "structure_is_from": "Alexandria"}, {"formula": "Li3IrO4", "space_group": "C2/m", "share_of_atoms": 0.4, "formation_energy_eV_per_atom": -1.658, "structure_is_from": "OQMD"}], "energy_above_that_mixture_meV_per_atom": -26}, "notes_on_the_results": {"notes": ["Through its 6 O, each Li shares edges with 8 to 10 Li and 2 to 4 Ir, and corners with 3 to 6 Li (Li–O–Li 169 to 174°) and 0 to 3 Ir. Through its 6 O, Ir shares edges with 11 Li and 1 Ir, and corners with 6 Li.", "Another structure of this formula, one from OQMD in space group I4/m, lies 54 meV per atom above the crystal.", "The relaxed crystal is itself among the listed phases, one built by analogy with a form of Li₄MoO₅.", "Without a U, the gap in r²SCAN of a compound with moments on an open d shell can be several times too narrow."]}, "run_times": {"relaxation_and_ground_state": ["The learned potential PET-MAD, first guess at the structure, which DFT may not use (20 atoms): 11 s on 4 vCPUs (AMD EPYC).", "r²SCAN single point, 27 runs: from 4 s (20 atoms, 120 k-points, light settings) to 43 s (40 atoms, 120 k-points, spin-polarised) on 16 vCPUs, summing to 8.6 min.", "r²SCAN relaxation, 2 runs (spin-polarised, 7 steps): 36 s (20 atoms, 120 k-points) and 47 s (40 atoms, 64 k-points) on 16 vCPUs (Intel Xeon).", "r²SCAN single point with band energies, 3 runs (40 atoms, spin-polarised): from 21 s (120 k-points, bands at 45 k-points) to 2.6 min (120 k-points, bands at 251 k-points) on 16 vCPUs, summing to 3.4 min.", "r²SCAN+SOC single point with band energies, 2 runs (40 atoms, 40 k-points): 69 s (bands at 15 k-points) and 84 s (with a search for the band edges over many further k-points) on 16 vCPUs (Intel Xeon).", "Together these used 4.3 vCPU-hours."]}}